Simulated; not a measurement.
{"subject": "Diffusion of one Co adatom on Pt(111) with a quarter monolayer of I", "series": ["Adatoms on Pt(111) with a quarter monolayer of I, in which the adatom changes", "Co adatoms on Pt(111), with a quarter monolayer of an adsorbate, in which the adsorbate changes"], "substrate": "The cell has Pt₆₄I₄ and one adatom, in 11.08 × 11.08 Å at 60°, and is 24.2 Å high. It was cut from the fcc crystal (a = 3.918 Å in PBEsol), with close-packed rows along x, and its lowest 32 atoms are held. The added element's arrangement is a chosen model, p(2×2) and begun in the fcc hollows, and wasn't compared with others, such as mixed, clustered or misfitted ones. The clean slab was relaxed in each semilocal method, also from one random shake, which found nothing lower by over 0.02 eV. No other reconstruction was tried, whatever the real face does.", "method": {"PBEsol": "Plane-wave PAW in the DFT code, with a cutoff of 420 eV (the middle of a smooth one), 3 × 3 k-points centred on Γ, Gaussian smearing of 0.15 eV extrapolated to zero, and a dipole correction. Spin is collinear, with a free moment. Each site and saddle is converged to 0.03 eV/Å on DFT's own forces, and each saddle's DFT curvature along its path is negative or nearly zero, unless a doubt says otherwise. Forces had an SCF tolerance of 1e-6 eV an atom, which is looser than the default. Each energy had the default, and the program's search for lower electronic states. In a magnetic slab that search keeps the order of the slab's moments.", "r²SCAN+rVV10": "Converged in the same way at its own lattice constant (+0.2%), with a cutoff of 570 eV. Its points began at PBEsol's, and it had no search of its own for other sites or paths.", "RPBE": "Converged in the same way at its own lattice constant (+1.9%), with a cutoff of 420 eV. PBEsol's points didn't give its barriers, so it had a search of its own, from those paths.", "search": "The learned potential PET-OMat-S v1.0.0, corrected to this case's 103 PBEsol points, proposed the structures. From 10 unlike places it found 10 sites and traced 31 paths between sites. Exchange with the surface's atoms isn't covered. Every energy here is DFT's, but which sites a saddle joins, and the stability of each point in other directions, rest on that corrected potential.", "left_out": "The energies have no zero-point or thermal part, and no spin–orbit coupling. The cell is neutral, and the surface has no defects but those named."}, "known_errors": ["No measurement on a strained, capped, alloyed or partly covered metal was compared. Against 87 measured barriers on flat faces, mostly of metals, r²SCAN+rVV10's median error is 26% (0.08 eV), more often too high than too low, which misses our mark of 20%. Between cases that share an adatom or a substrate and differ by over 0.1 eV, it has the right order in 169 of 186 pairs, with a mean error of 47% of the mean difference. The measurements have errors too, and those of different laboratories sometimes differ severalfold. On the 67 that all three have, the median errors are 25% in r²SCAN+rVV10, 26% in PBEsol and 19% in RPBE.", "Against 26 measured adsorption energies of metal atoms, nearly all on metals, r²SCAN+rVV10's median error is 26% (0.53 eV; always guessing the measured median gives 15%), and it binds too strongly in 21. That misses our mark of 10%.", "A harder search from other starts, begun on another potential, was made for 24 random cases of this sort. It changed none of 31 barriers by over 0.03 eV, and 2 more had a value in only one of the searches. Rearranged structures are only met by chance, and it met one over 0.1 eV below the usual search's lowest in 1 of those cases. In one its lowest site was 1.6 eV (20%) higher.", "In 15 random cases on flat metals, two more layers with a finer k-mesh and more vacuum changed barriers by a mean of 0.01 eV (2% of their mean size) and at most 0.03 eV, and adsorption energies by a mean of 0.04 eV (1% or less of their mean size) and at most 0.14 eV. In 1 case the larger cell gave no barrier. In one more the two cells' lowest sites were unlike structures, 2.8 eV apart.", "In 11 random cases on flat metals, a wider cell changed barriers by a mean of 0.01 eV (3% of their mean size) and at most 0.07 eV, and adsorption energies by a mean of 0.04 eV (1% of their mean size) and at most 0.11 eV. In one more the two cells' lowest sites were unlike structures, 1.1 eV apart."], "meanings": "An adsorption energy is from the clean slab and the free atom, and is negative where the atom binds. A barrier for hopping is the highest saddle on the lowest route that was found from the adatom's lowest site to a copy of it, less that site's energy. A structure counts as rearranged, and not as a site, if an atom of the slab has left its place, or if the adatom lies over 2 Å below where it would touch the slab from above (by covalent radii). The capping I isn't counted in that height, so a site may lie between the caps or under them. At a site the I may have moved to the next hollow, but not off the slab.", "doubts": ["Some of these results are doubtful; see the notes after them."], "energies_eV": {"barrier for hopping, in the easiest direction": {"PBEsol": 0.488, "r²SCAN+rVV10": 0.527, "RPBE": 0.439}, "adsorption energy": {"PBEsol": -4.964, "r²SCAN+rVV10": -4.61, "RPBE": -3.966}, "adsorption energy in the rearranged structure": {"PBEsol": -5.076}}, "agreement_between_methods": ["The barrier for hopping spans 0.088 eV among these 3 methods, or 18% of their mean size.", "The adsorption energy spans 0.998 eV among these 3 methods, or 22% of their mean size.", "They agree on the sign of each energy that more than one of them gives."], "routes_in_PBEsol": {"barrier for hopping, in the easiest direction": "Routes of this height span the whole plane. On the corrected potential one of them has 19 moves, of 0.0, 0.3, 0.3, 0.1, 0.3, 0.2, 0.0, 0.6, 0.3, 0.1, 0.2, 0.2, 0.1, 2.4, 0.2, 0.2, 0.1, 0.3 and 0.6 Å, and advances by (-2.8, 4.8) Å. A move of under 0.3 Å is the surface's own rearrangement, such as a dimer's flip. At its highest saddle it is mostly the surface's atoms that move."}, "sites_and_saddles_in_PBEsol": {"lowest site": {"nearest_neighbours_A": "1 Pt at 2.39, 1 Pt at 2.40, 2 I at 2.47, 1 Pt at 2.87", "height_over_the_clean_slab's_outermost_atom_A": -0.29, "most_displaced_atom_of_the_slab": "I, by 1.57 Å, with its neighbours 1 Co at 2.47, 1 Pt at 2.66 Å", "adatom's_Bader_charge_e": 0.52, "adatom's_Hirshfeld_moment_muB": 1.92, "cell's_moment_muB": 3.36, "change_in_the_work_function_eV": 0.24, "atoms_around_the_adatom_A": "Co 0.00 0.00 0.00; Pt -0.60 1.36 -1.87; Pt 0.82 -1.20 -1.91; I -1.89 -1.30 0.91; I 1.90 1.29 0.91; Pt -1.96 -1.16 -1.74; Pt 2.14 1.31 -1.73; Pt -3.29 1.23 -1.87; Pt -0.63 -3.54 -1.87; Pt 3.56 -1.08 -1.86"}, "saddle of the hop": {"energy_over_the_lowest_site_eV": 0.488, "nearest_neighbours_A": "1 Pt at 2.39, 1 Pt at 2.42, 1 I at 2.48, 1 Pt at 2.50", "height_over_the_clean_slab's_outermost_atom_A": -0.36, "most_displaced_atom_of_the_slab": "I, by 1.05 Å, with its neighbours 1 Co at 2.48, 1 Pt at 2.70 Å", "adatom's_Bader_charge_e": 0.51, "adatom's_Hirshfeld_moment_muB": 2.02, "cell's_moment_muB": 3.49, "change_in_the_work_function_eV": 0.1, "adatom's_rough_share_of_the_motion_along_the_path": 0.07, "atoms_around_the_adatom_A": "Co 0.00 0.00 0.00; Pt -0.13 -1.53 -1.83; Pt 1.31 0.94 -1.80; I 2.01 -1.11 0.94; Pt -1.49 0.92 -1.78; Pt 2.64 -1.45 -1.66; I -3.60 -0.35 0.53; Pt -2.88 -1.49 -1.76; Pt -0.08 3.30 -1.78; Pt -0.14 0.12 -4.08"}, "other site 1": {"energy_over_the_lowest_site_eV": 0.008, "nearest_neighbours_A": "1 Pt at 2.42, 2 I at 2.48, 2 Pt at 2.51", "height_over_the_clean_slab's_outermost_atom_A": -0.3, "most_displaced_atom_of_the_slab": "I, by 1.25 Å, with its neighbours 1 Co at 2.48, 1 Pt at 2.66 Å", "adatom's_Bader_charge_e": 0.46, "adatom's_Hirshfeld_moment_muB": 1.66, "cell's_moment_muB": 2.27, "change_in_the_work_function_eV": 0.2, "atoms_around_the_adatom_A": "Co 0.00 0.00 0.00; Pt 1.25 -0.72 -1.95; I 1.79 1.51 0.80; I -0.41 -2.31 0.80; Pt -0.17 1.72 -1.82; Pt -1.57 -0.72 -1.82; Pt 2.57 1.73 -1.73; Pt -0.22 -3.09 -1.73; Pt -2.87 1.65 -1.84"}, "other site 2": {"energy_over_the_lowest_site_eV": 0.046, "nearest_neighbours_A": "1 Pt at 2.41, 1 I at 2.47, 1 I at 2.48, 1 Pt at 2.52, 1 Pt at 2.53", "height_over_the_clean_slab's_outermost_atom_A": -0.3, "most_displaced_atom_of_the_slab": "I, by 1.98 Å, with its neighbours 1 Co at 2.47, 1 Pt at 2.67 Å", "adatom's_Bader_charge_e": 0.46, "adatom's_Hirshfeld_moment_muB": 1.68, "cell's_moment_muB": 2.47, "change_in_the_work_function_eV": 0.19, "atoms_around_the_adatom_A": "Co 0.00 0.00 0.00; Pt -0.05 -1.44 -1.93; I 2.21 -0.77 0.79; I -2.22 -0.77 0.79; Pt 1.36 1.01 -1.87; Pt -1.42 1.00 -1.83; Pt 2.78 -1.37 -1.75; Pt -2.82 -1.36 -1.75; Pt -0.07 3.38 -1.85; Pt -0.04 0.21 -4.16"}, "rearranged structure": {"energy_over_the_lowest_site_eV": -0.112, "nearest_neighbours_A": "2 I at 2.50, 1 I at 2.51, 2 Pt at 2.51, 1 Pt at 2.52", "height_over_the_clean_slab's_outermost_atom_A": -0.27, "most_displaced_atom_of_the_slab": "I, by 2.41 Å, with its neighbours 1 Co at 2.51, 1 Pt at 2.63 Å", "adatom's_Bader_charge_e": 0.38, "adatom's_Hirshfeld_moment_muB": 0.97, "cell's_moment_muB": 1.18, "change_in_the_work_function_eV": 0.38, "atoms_around_the_adatom_A": "Co 0.00 0.00 0.00; I 2.03 1.26 0.73; I -0.08 -2.39 0.73; I -2.08 1.20 0.73; Pt -1.39 -0.83 -1.92; Pt 0.02 1.62 -1.92; Pt 1.40 -0.81 -1.93; Pt -2.75 1.59 -1.79; Pt -0.01 -3.23 -1.77; Pt 2.79 1.62 -1.77"}}, "in_the_other_searches": {"RPBE": {"lowest site": {"nearest_neighbours_A": "1 Pt at 2.46, 1 Pt at 2.47, 1 I at 2.54, 1 I at 2.55, 1 Pt at 2.95", "size_of_the_adatom's_moment_muB": 2.09}, "saddle of the easiest hop": {"nearest_neighbours_A": "1 Pt at 2.44, 1 I at 2.47, 1 Pt at 2.55, 1 Pt at 2.72", "size_of_the_adatom's_moment_muB": 2.32}}}, "clean_surface": {"work_function_eV": {"PBEsol": 4.4, "r²SCAN+rVV10": 4.56, "RPBE": 4.46}, "largest_Hirshfeld_moment_of_an_atom_muB": {"PBEsol": 0.0, "r²SCAN+rVV10": 0.38, "RPBE": 0.0}}, "free_atom": {"moment_muB": {"PBEsol": 3.0, "r²SCAN+rVV10": 3.0, "RPBE": 3.0}}, "notes_on_the_results": {"doubts": ["The search met a structure in which the atom has gone beneath the surface, or displaced or reacted with its atoms, and which is 0.11 eV lower in PBEsol. So any barriers are those of a metastable adatom, and the barrier to that structure, which wasn't calculated, may be lower.", "In PBEsol a path between sites that is lower than the hop leads down into a rearranged structure, on the corrected potential. It wasn't counted as a hop, so the atom may well sink or react before it hops, and no rates are given.", "The clean slab is magnetic in r²SCAN+rVV10 (up to 0.38 μB on an atom), but not in PBEsol and RPBE. That magnetism may be an error of the functional, which its values then carry."]}, "run_times": ["r²SCAN+rVV10 relaxation of a bulk metal in the DFT code (1 atoms): 10 s on 8 vCPUs (AMD EPYC).", "r²SCAN+rVV10 relaxation of a clean slab (68 atoms): 1,825 s on 16 vCPUs (AMD EPYC).", "PBEsol relaxation of a bulk metal in the DFT code (1 atoms): 7 s on 8 vCPUs (AMD EPYC).", "PBEsol relaxation of a clean slab, 2 runs (68 atoms): 100 to 402 s each on 16 vCPUs (AMD EPYC).", "search for sites and paths on the learned potential PET-OMat-S v1.0.0 (69 atoms): 814 s on 8 vCPUs (Intel Xeon).", "PBEsol single points that steer the search in the DFT code, 33 runs (69 atoms): 111 to 1,059 s each on 16 vCPUs (AMD EPYC, AMD EPYC 9755, Intel Xeon, Intel Xeon 6975P-C, Intel Xeon Platinum 8259CL, Intel Xeon Platinum 8488C).", "search for sites and paths on the learned potential PET-OMat-S v1.0.0, corrected to the DFT points so far, 9 runs (69 atoms): 413 to 2,030 s each on 16 vCPUs (AMD EPYC).", "PBEsol points that settle a minimum, and its search for lower states, in the DFT code, 4 runs (69 atoms): 282 to 620 s each on 16 vCPUs (Intel Xeon).", "PBEsol points that settle a saddle, and its search for lower states, in the DFT code, 10 runs (69 atoms): 263 to 902 s each on 16 vCPUs (AMD EPYC, Intel Xeon).", "PBEsol single point of a clean slab, with the search for lower states, in the DFT code (68 atoms): 254 s on 16 vCPUs (Intel Xeon).", "PBEsol states of a free atom in the DFT code (1 atoms): 26 s on 8 vCPUs (AMD EPYC).", "r²SCAN+rVV10 single point of a clean slab, with the search for lower states, in the DFT code (68 atoms): 5,589 s on 16 vCPUs (Intel Xeon).", "r²SCAN+rVV10 states of a free atom in the DFT code (1 atoms): 275 s on 8 vCPUs (AMD EPYC).", "r²SCAN+rVV10 points that settle a minimum, and its search for lower states, in the DFT code, 3 runs (69 atoms): 1,437 to 4,777 s each on 16 vCPUs (AMD EPYC, Intel Xeon).", "r²SCAN+rVV10 points that settle a saddle, and its search for lower states, in the DFT code, 2 runs (69 atoms): 2,628 to 3,504 s each on 16 vCPUs (Intel Xeon).", "RPBE relaxation of a bulk metal in the DFT code (1 atoms): 8 s on 8 vCPUs (AMD EPYC).", "RPBE relaxation of a clean slab, 2 runs (68 atoms): 89 to 585 s each on 16 vCPUs (AMD EPYC).", "RPBE single point of a clean slab, with the search for lower states, in the DFT code (68 atoms): 395 s on 16 vCPUs (AMD EPYC).", "RPBE states of a free atom in the DFT code (1 atoms): 30 s on 8 vCPUs (AMD EPYC).", "RPBE points that settle a minimum, and its search for lower states, in the DFT code, 6 runs (69 atoms): 491 to 6,516 s each on 16 vCPUs (AMD EPYC, Intel Xeon).", "RPBE points that settle a saddle, and its search for lower states, in the DFT code, 7 runs (69 atoms): 359 to 2,139 s each on 16 vCPUs (AMD EPYC, Intel Xeon).", "RPBE single points that steer the search in the DFT code, 18 runs (69 atoms): 107 to 914 s each on 16 vCPUs (AMD EPYC, Intel Xeon).", "search for sites and paths on the learned potential PET-OMat-S v1.0.0, corrected to the DFT points so far, 2 runs (69 atoms): 262 to 412 s each on 8 vCPUs (AMD EPYC)."]}